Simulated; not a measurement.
{"formula": "KTbGeS4", "space_group": "P2_1", "property": "Seebeck coefficient against doping and temperature", "of": {"carriers": "holes"}, "method": {"name": "Boltzmann equation at a constant relaxation time, on r²SCAN's bands with spin–orbit coupling and without rVV10", "program": "VASP 6.6.1 and BoltzTraP2 26.3.1", "known_error": "In our only tests with gaps over 1 eV in r²SCAN, on three oxides and TiCoSb, whose gaps reach 2.2 eV, it fell short of all 14 measured coefficients, typically by a third."}, "notes": ["The bands are VASP's, with its own PAW files, since our DFT code can't give spin–orbit coupling with the PAW files that we made to hold 4f in the core. So their gap without the coupling can differ from the ground state's.", "BoltzTraP2 interpolated the bands from 399 k-points that symmetry leaves distinct, and misses further points near the edges by about 1 meV.", "Each mass is that of one parabolic band with as many holes and the same conductivity or Seebeck coefficient.", "While one sign of carrier conducts, the coefficient depends on how the relaxation time changes with energy, and not on its length. The second set of values has scattering in proportion to the density of states, which in doped crystals missed measurements by more, nearly always falling short, and sometimes had the wrong sign.", "The highest power factor is sought among the dopings of 10¹⁷ to 10²¹ per cm³ that give the coefficient the carriers' own sign, and leave the Fermi level within 0.5 eV of the gap.", "Doping only moves the Fermi level in the static crystal's bands, which is crude at 10²¹ per cm³. Phonon drag and polarons are left out, and whether the crystal can be so doped or so heated isn't calculated.", "The remaining notes are on the crystal's structure and ground state.", "Tb is calculated as trivalent, with its 4f electrons held in the core, so their moment and levels are left out. Its PAW file is pslibrary's, regenerated with an added f projector that was set by agreement with VASP.", "The gap in r²SCAN+rVV10 is usually too narrow, but the 4f levels that are left out, above all Pr's and Tb's, can really lie inside a wide gap, and make the real one narrower still."], "caution": "Some of these results are doubtful; see the notes after them.", "structure": {"cell": {"a": 6.466, "b": 6.64, "c": 8.518, "beta": 107.81}, "sites": [["K", "2a", 0.2389, 0, 0.4374], ["Tb", "2a", 0.2707, 0.0145, 0.9478], ["Ge", "2a", 0.2782, 0.4805, 0.1781], ["S", "2a", 0.0682, 0.4172, 0.9247], ["S", "2a", 0.0769, 0.478, 0.3415], ["S", "2a", 0.4714, 0.7413, 0.7767], ["S", "2a", 0.4854, 0.7517, 0.2067]], "relaxed_in": "r²SCAN+rVV10", "starting_structure": "a measured one from the Crystallography Open Database"}, "values": {"net_doping_per_cm3": [1e+18, 1e+19, 1e+20, 1e+21], "seebeck_coefficient_microvolt_per_K": {"300 K": [571, 374, 184, 39], "600 K": [655, 457, 262, 96], "900 K": [715, 517, 320, 142]}, "seebeck_coefficient_with_scattering_by_density_of_states_microvolt_per_K": {"300 K": [515, 319, 139, -21], "600 K": [600, 402, 207, 24], "900 K": [652, 454, 257, 68]}, "seebeck_coefficient_by_axis_microvolt_per_K": {"best conducting": {"300 K": [572, 375, 185, 36], "600 K": [654, 456, 260, 91], "900 K": [710, 512, 315, 134]}, "second": {"300 K": [567, 370, 180, 38], "600 K": [658, 460, 266, 117], "900 K": [740, 542, 347, 184]}, "third": {"300 K": [539, 342, 159, 124], "600 K": [698, 501, 315, 182], "900 K": [797, 599, 405, 230]}}, "conductivity_over_relaxation_time_1e18_per_ohm_m_s": {"300 K": [0.031, 0.31, 2.9, 17], "600 K": [0.022, 0.22, 2.1, 14], "900 K": [0.015, 0.15, 1.4, 11]}, "conductivity_over_relaxation_time_by_axis_1e18_per_ohm_m_s": {"best conducting": {"300 K": [0.084, 0.84, 8.0, 46], "600 K": [0.059, 0.59, 5.6, 37], "900 K": [0.04, 0.4, 3.8, 28]}, "second": {"300 K": [0.0077, 0.076, 0.71, 3.8], "600 K": [0.0053, 0.053, 0.5, 3.3], "900 K": [0.0038, 0.038, 0.37, 3.0]}, "third": {"300 K": [0.002, 0.02, 0.16, 1.2], "600 K": [0.0014, 0.014, 0.13, 1.3], "900 K": [0.0013, 0.013, 0.13, 1.3]}}, "fermi_level_below_the_valence_band_top_eV": {"300 K": [-0.11, -0.05, 0.02, 0.15], "600 K": [-0.28, -0.16, -0.04, 0.12], "900 K": [-0.49, -0.31, -0.13, 0.08]}, "conductivity_mass_in_electron_masses": {"300 K": [0.9, 0.91, 0.96, 1.7], "600 K": [1.3, 1.3, 1.3, 2.0], "900 K": [1.9, 1.9, 1.9, 2.6]}, "seebeck_mass_in_electron_masses": {"300 K": [1.8, 1.8, 1.8, 1.3], "600 K": [1.8, 1.7, 1.7, 1.7], "900 K": [1.9, 1.9, 1.9, 1.9]}, "highest_power_factor_over_relaxation_time_1e10_W_per_m_K2_s": {"300 K": 10, "600 K": 17, "900 K": 23}, "doping_at_that_power_factor_per_cm3": {"300 K": 1e+20, "600 K": 3e+20, "900 K": 6e+20}, "seebeck_coefficient_at_that_power_factor_microvolt_per_K": {"300 K": 166, "600 K": 176, "900 K": 177}, "gap_of_these_bands_eV": 2.8}, "ground_state": {"method": "r²SCAN+rVV10", "program": "our DFT code", "energy_above_hull_meV_per_atom": 0, "magnetic_order_without_4f_moments": "none"}, "notes_on_the_results": {"notes": ["The bands have a gap of 2.80 eV, against a gap of 2.81 eV without spin–orbit coupling. The 4f electrons of Tb are held in the core. That leaves out their moments, which would scatter the carriers, and their levels, which may lie in the gap and trap them.", "Within 0.3 eV of their top, the valence bands have maxima at Γ (one valley) and at the zone-boundary point k = (0, 0, 0.5) (one valley, 0.17 eV lower). Here k is in the reciprocal axes of the conventional cell. Valleys with a barrier of under 15 meV between them count as one.", "The values without an axis are for grains of all orientations side by side. In so low a symmetry the axes are the conductivity's principal ones, which are found anew at each doping and temperature. It can conduct under 5% as well along the third as it does at best, so the coefficient there is of little use."]}, "run_times": {"this_property": ["VASP, r²SCAN single point (14 atoms, 18 k-points, light settings): 74 s on 4 vCPUs (AMD EPYC).", "VASP, r²SCAN single point (14 atoms, 60 k-points): 98 s on 16 vCPUs (AMD EPYC).", "VASP, r²SCAN single point with band energies (14 atoms, 30 k-points, bands at 96 k-points): 5.5 min on 16 vCPUs (AMD EPYC).", "VASP, r²SCAN+SOC single point with band energies, 3 runs (14 atoms, 30 k-points): from 27 min (bands at 39 k-points) to 2.0 h (bands at 260 k-points) on 16 vCPUs, summing to 3.4 h.", "BoltzTraP2, band interpolation and Boltzmann transport (14 atoms, 28 bands, 399 irreducible k-points): 7 s on 4 vCPUs (AMD EPYC).", "BoltzTraP2, band interpolation and search for valleys (14 atoms, 28 bands, 399 irreducible k-points): 4 s on 4 vCPUs (AMD EPYC).", "Together these used 56 vCPU-hours."]}}